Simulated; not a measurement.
{"formula": "AuSnTe", "space_group": "Pca2_1", "property": "optical response and colour of a metal", "method": {"name": "r²SCAN+rVV10", "program": "dft", "known_error": "In our tests on 21 metals, its reflectance near 633 nm missed the measured one by 4 percentage points in the median, but by 19 to 28 in copper, TiN and AuAl₂, and in an earlier test by 38 in VN."}, "notes": ["The spectrum is that of independent particles, without local fields or spin–orbit coupling. The free electrons' damping isn't calculated, but taken as 0.1 eV. The transitions between bands are smeared by 0.1 eV, and their lifetimes, which would smooth peaks and dips, are left out.", "A reflectance is a flat surface's at normal incidence, and the colour is that of its mirror reflection in daylight. They and ε are means over polarisations. The film is free-standing and has that mean ε, and the sunlight is AM1.5G. The sphere is far smaller than the wavelength, and a value for a range is a mean over photon energy. The dip is the lowest clear local minimum from 390 to 750 nm, and its place is only rough.", "r²SCAN+rVV10 puts the filled d bands of Au too high, so any transitions from them begin too low, in a true metal by some tenths of an eV.", "The lowest plasmon is taken as the first energy at which ε₁ rises through zero with an ε₂ under 2, or under 5 if that zero is sharp. The strongest peak of energy loss can lie far higher. Over 8 eV ε₁ often grazes zero, so the plasmon can be many eV wide, and another zero could have counted. Its energy hasn't been tested against measurement."], "structure": {"cell": {"a": 6.75, "b": 6.772, "c": 6.774}, "sites": [["Au", "4a", 0.0081, 0.2401, 0], ["Sn", "4a", 0.1202, 0.1235, 0.3745], ["Te", "4a", 0.128, 0.6273, 0.1231]], "relaxed_in": "r²SCAN+rVV10", "starting_structure": "a calculated one from the Alexandria database"}, "values": {"unscreened_plasma_energy_of_free_electrons_eV": 3.73, "least_unscreened_plasma_energy_over_polarisations_eV": 3.53, "polarisation_of_plasmon_and_onset": "along c", "lowest_plasmon_eV": 14.91, "interband_onset_eV": null, "reflectance_percent": {"450 nm": 57, "550 nm": 56, "633 nm": 57, "650 nm": 57}, "permittivity_at_633_nm": {"ε1": 2.0, "ε2": 27}, "dip_in_reflectance": {"wavelength_nm": 490, "reflectance_percent": 53}, "interband_ε2": {"0.5 eV": 56, "0.75 eV": 36, "1 eV": 18, "1.25 eV": 23, "1.5 eV": 30, "2 eV": 26, "3 eV": 21, "5 eV": 5.7}, "colour_CIELAB": {"L*": 80, "a*": 2, "b*": -1, "C*": 2}, "sunlight_absorbed_by_an_opaque_piece_percent": 42, "daylight_through_a_10_nm_film_percent": 19, "width_of_hyperbolic_range_eV": 0.0, "absorption_of_a_small_sphere_in_water_um2_per_um3": {"400 to 700 nm": 11, "700 to 1350 nm": 4.6}, "mean_interband_ε2_from_800_to_2500_nm": 30}, "ground_state": {"method": "r²SCAN+rVV10", "program": "dft", "energy_above_hull_meV_per_atom": 19, "magnetic_order": "none"}, "notes_on_the_results": {"notes": ["The free electrons' plasma energy is 3.73 eV (3.5 along a, 3.7 along b and 4.0 along c). The plasmon is given for light polarised along c, where the crystal conducts best. That polarisation's ε₁ first rises through zero at 0.99 eV, but with an ε₂ of 19 that is too damped to count as a plasmon. The lowest zero that is sharp, or has little loss, is the plasmon at 14.91 eV.", "Up to 8 eV, the mean ε₂ of the transitions between bands has a local peak of 31 at 1.6 eV. For light polarised along c, the ε₂ of the transitions between bands is already over 1 at 0.3 eV, the lowest energy that is looked at, so no onset is given. A clear window, in which it stays under 1 just above the plasmon, is looked for only where the plasmon lies under 5 eV.", "At 633 nm, by axis, ε is 3.2 + 26i along a, −1.2 + 26i along b and 3.9 + 28i along c. Depending on the polarisation, it reflects 56% along a, 59% along b and 57% along c, a contrast of 3 points.", "The absorption of a small sphere of it in water has no strong, clear peak between 0.5 and 5 eV, but rises to 94 μm² per μm³ by 5 eV. The sphere's plasmon needs ε₁ near −3.5 and a small ε₂.", "From 1.88 eV to 2.45 eV, ε₁ is negative for one polarisation and positive for another, and that is the widest of several such stretches. But to count as hyperbolic it has to be larger in size than ε₂ in both, and no such range is 0.05 eV wide. Within that stretch it comes nearest at 2.33 eV, where ε is 2.0 + 22i along a, −0.84 + 21i along b and −1.9 + 21i along c.", "The remaining notes are on the crystal's structure and ground state.", "The crystal lies 19 meV per atom above another structure of this formula, one built by analogy with a form of PtSnTe, in space group P2_13."]}, "run_times": {"this_property": ["r²SCAN+rVV10 single point with independent-particle optics (12 atoms, 200 k-points, 100-point k-mesh for the optics, 186 bands, k·p interpolation between the k-points): 44 s on 16 vCPUs (AMD EPYC)."]}}